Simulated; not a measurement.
{"formula": "Cu2GeSe2S", "space_group": "Cmc2_1", "property": "refractive index and optical absorption", "method": {"name": "r²SCAN by independent particles, moved to HSE06's gap, without excitons, local fields, phonons or spin–orbit coupling", "program": "dft", "known_error": "In our tests on 54 crystals with direct gaps over 1.2 eV, it missed the refractive index measured below the gap by 3% on average, while Abbe numbers were about a quarter too high, and absorption near the edge was often only half the measured."}, "notes": ["The onsets share the error of HSE06's gap. In our tests on 80 compounds of Cu or Ag, HSE06 missed the measured gap by 0.35 eV on average, and was usually too narrow.", "The remaining notes are on the crystal's structure and ground state.", "r²SCAN puts Cu's and Ag's filled d levels too high, so such a compound's gap is typically 0.6 to 1.1 eV too narrow, and can close."], "caution": "Some of these results are doubtful; see the notes after them.", "values": {"refractive_index_at_long_wavelengths": 3.28, "electronic_permittivity": 10.8, "refractive_index_at_589_nm": 3.01, "refractive_index_at_589_nm_by_polarisation": {"along a": 3.19, "along b": 3.04, "along c": 2.79}, "birefringence_at_long_wavelengths": 0.175, "birefringence_at_589_nm": 0.398, "abbe_number": null, "onset_of_direct_absorption_at_1_per_μm_eV": 1.01, "onset_above_band_gap_eV": 0.04, "onset_of_direct_absorption_at_10_per_μm_eV": 1.64, "direct_absorption_at_589_nm_per_μm": 19, "efficiency_of_an_ideal_solar_cell_0.5_μm_thick_by_direct_absorption_percent": 30.0}, "structure": {"cell": {"a": 11.579, "b": 6.66, "c": 6.35}, "sites": [["Cu", "8b", 0.1546, 0.1738, 0], ["Ge", "4a", 0, 0.334, 0.4905], ["Se", "8b", 0.1682, 0.169, 0.3766], ["S", "4a", 0, 0.3364, 0.8669]], "relaxed_in": "r²SCAN", "starting_structure": "a calculated one from the Alexandria database"}, "ground_state": {"method": "r²SCAN", "program": "dft", "energy_above_hull_meV_per_atom": 34, "magnetic_order": "none"}, "notes_on_the_results": {"notes": ["Every transition is moved up by 0.67 eV, which makes the least direct gap 0.97 eV, as in HSE06. That is also its band gap.", "The transition across r²SCAN's least direct gap, at Γ, is allowed: its Kane energy 2|p|²/m is 1.07 eV, as a mean over polarisations (0.00 along a, 3.2 along b and 0.00 along c). Another strong transition lies only 0.08 eV higher, and isn't counted.", "The polarisations' onsets lie close together: their spread, from where one reaches 1 per μm to where all do, is 0.05 eV.", "Up to 8 eV, the mean ε₂, smoothed by 0.1 eV, has peaks of 8.9 at 1.9 eV, 8.8 at 2.7 eV and 9.2 at 5.3 eV.", "Light of 589 nm lies above the direct gap, so the index there is the real part of a complex one, which we haven't tested and which can change fast with the wavelength. The mean index doesn't rise from 656 nm to 486, where it is 3.95 and 3.42, so it has no Abbe number.", "Sunlight (AM1.5G) offers 49.7 mA/cm² above the band gap of 0.97 eV, of which a film 500 nm thick on a mirror, with no reflection at its front, absorbs 47.7. With only the radiative loss of a perfect absorber with that gap, a film's efficiency would be 30.0%. That is as uncertain as the absorption near the edge.", "The shift exceeds the gap that it corrects, so the strength of the absorption near the edge is uncertain."]}, "run_times": {"this_property": ["HSE06 single point with band energies (12 atoms, 64 k-points, bands at 3 k-points): 56 s on 16 vCPUs (AMD EPYC).", "HSE06 single point (12 atoms, 64 k-points): 37 s on 16 vCPUs (Intel Xeon).", "r²SCAN single point with independent-particle optics (12 atoms, 128 k-points, 64-point k-mesh for the optics, 138 bands, k·p interpolation between the k-points): 58 s on 4 vCPUs (AMD EPYC).", "r²SCAN single point with independent-particle optics (12 atoms, 128 k-points, 1 k-point for the optics, 16 empty bands): 35 s on 4 vCPUs (AMD EPYC).", "Together these used 31 vCPU-minutes."]}}